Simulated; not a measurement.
{"formula": "CdSiAsP", "space_group": "Cc", "property": "point defect", "of": {"defect": "Tb on Cd's site"}, "method": {"name": "r²SCAN supercell at one k-point, searched from several starting structures in PBEsol, corrected for its size, and set against HSE06's band edges, with the 4f electrons of Tb held in the core, as many as Tb³⁺ has", "program": "VASP 6.6.1, with our DFT code for the band edges and the permittivity, and pydefect 0.10.1 for the correction", "known_error": "This sort of defect wasn't checked systematically, but donors' levels deeper than 0.1 eV were 0.4 eV from measured ones on average, and anion vacancies' 0.6 eV; any level at which the 4f shell of Tb gains or loses an electron is missing, and so is any charge that needs one; formation energies were 0.5 eV off for Schottky and Frenkel pairs, nearly all in halides, and a like calculation of neutral oxygen vacancies was 0.8 eV off."}, "notes": ["Charges from +1 to −3 were calculated, in a supercell of 48 atoms whose images lie 10.6 Å apart. There, at one mean-value k-point, away from Γ, VASP relaxed 24 defect structures with PBEsol, and then, with r²SCAN, the best at each charge that the defect held. A relaxation stops, often at its first step in the second functional, once it is predicted to gain under 4 meV more in the first or 8 meV in the second, and that gain is counted. One that runs out of steps may have up to 50 meV left. The size correction (after Kumagai and Oba) uses a static permittivity of 12.5 to 13.2 by axis.", "The 4f electrons of Tb are held in the core, so any band edge, level or trapping that they would bring is left out.", "The remaining notes are on the crystal's structure and ground state.", "The gap in r²SCAN is typically 20 to 30% too narrow, by our tests."], "caution": "Some of these results are doubtful; see the notes after them.", "values": {"host_band_gap_eV": 1.82, "stable_charges": [1, 0], "transition_levels": [{"charges": "+1/0", "above_valence_band_eV": 1.7, "below_conduction_band_eV": 0.12}], "formation_energy_with_fermi_level_at_valence_band_top_eV": {"+1": 0.96, "0": 2.66, "-1": 4.54, "-2": 6.81}, "formation_energy_with_fermi_level_in_mid_gap_eV": 1.87, "growth_for_these_energies": {"favours_the_defect": "most", "chemical_potentials_from_elements_at_0_K_eV": {"Tb": -3.4, "Cd": -0.32}, "in_equilibrium_with": ["solid CdSiAs₂ from the Materials Project", "solid SiAs (structure by analogy)", "solid TbAs from the Materials Project"]}, "unpaired_electrons_outside_4f_shells": {"+1": 0, "0": 1}}, "structure": {"cell": {"a": 8.217, "b": 8.213, "c": 6.694, "beta": 127.05}, "sites": [["Cd", "4a", 0, 0.1332, 0], ["Si", "4a", 0.0128, 0.38, 0.5], ["As", "4a", 0.1545, 0.1443, 0.7493], ["P", "4a", 0.1121, 0.3991, 0.251]], "relaxed_in": "r²SCAN", "starting_structure": "a calculated one from the Open Quantum Materials Database"}, "ground_state": {"method": "r²SCAN", "program": "our DFT code", "energy_above_hull_meV_per_atom": 3, "magnetic_order": "none"}, "notes_on_the_results": {"notes": ["Aligned by the mean electrostatic potential, HSE06's valence-band top lies 0.24 eV below r²SCAN's, and its conduction-band bottom 0.11 eV above r²SCAN's, whose gap is 1.46 eV with the supercell's settings. Unless it is said below, a deep level stays put while those edges move, so its depth changes by that edge's shift.", "No negative state was found to be stable in the gap (though the crossing (0/−1) lies only 0.06 eV inside the conduction band).", "At a charge of +1, it has 2 P at 2.65 to 2.69 Å and 2 As at 2.71 to 2.98 Å, where Cd had 2 P at 2.57 Å and 2 As at 2.65 Å, and lies 0.6 Å off the site. At a charge of 0, with one unpaired electron and 50% of the atoms' spin on one Tb, it has 2 P at 2.68 Å and 2 As at 2.75 to 2.83 Å, where Cd had 2 P at 2.57 Å and 2 As at 2.65 Å, and lies 0.5 Å off the site.", "At a charge of −1 it or the atoms near it can rearrange, but the best such structure that was found misses being stable by 0.06 eV where it comes nearest: it has 2 P at 2.69 Å, 2 As at 2.80 to 2.99 Å and 1 Si at 3.01 Å, where Cd had 2 P at 2.57 Å and 2 As at 2.65 Å, and lies 0.8 Å off the site.", "These energies put the crystal 3 meV per atom above its competing phases of other formulas, which is within the functional's error, so it is taken as level with them, which narrows the chemical potentials' range or fixes them.", "With the Fermi level at the valence-band top, the formation energy is 9.17 eV at a charge of −3. By these runs that charge is never stable, and in a larger cell the defect may not keep it.", "At a charge of −2, where it isn't stable, the last carriers may be the band's own, which only so small a cell holds near the defect. Only the nearest neighbours are listed, so longer bonds may be left out."]}, "run_times": {"this_property": ["Our DFT code, r²SCAN single point (8 atoms, 60 k-points): 10 s on 4 vCPUs (AMD EPYC).", "Our DFT code, HSE06 single point with band energies (8 atoms, 80 k-points, bands at 4 k-points): 86 s on 16 vCPUs (AMD EPYC).", "Our DFT code, r²SCAN single point with band energies (8 atoms, 5×5×5 k-mesh, bands at 4 k-points): 13 s on 4 vCPUs (AMD EPYC).", "Our DFT code, r²SCAN DFPT Γ-point phonons, permittivity and Born charges with their ground state (8 atoms, 128 k-points, further k-points of its own for the field's response): 90 s on 16 vCPUs (AMD EPYC).", "pydefect, finite-size charge corrections, 26 runs: 2 to 3 s each on 4 vCPUs (AMD EPYC), summing to 57 s.", "Its runs, timed or not, include those on the perfect crystal, and any on an element, but not those behind its hull of competing phases."]}}